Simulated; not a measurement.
{"formula": "Mg(OH)2", "space_group": "P-3m1", "property": "the elastic constants, and the bulk, shear and Young's moduli", "method": {"name": "small strains, starting from the crystal as relaxed in RPBE", "program": "our DFT code", "run_in": "RPBE", "as_run": ["Our DFT code strained the relaxed crystal, in RPBE."], "by_quantity": ["bulk modulus: RPBE, Hill's mean"], "in_general": "The cell is strained slightly along each independent direction, its atoms are relaxed, and the elastic constants are read from the stresses, in the ground state's own method and magnetic order. The moduli are Hill's means for a dense polycrystal at 0 K. They say how a perfect crystal gives at first, and nothing of when it yields or breaks. Our DFT code, VASP or ABINIT gives the forces and stresses, and our own scripts fit the constants to them. Outside our DFT code they also relax the atoms, and they correct VASP's stress for its cutoff."}, "notes": ["Our DFT code strained the relaxed crystal, in RPBE."], "caution": "Some of these results are doubtful; see the notes after them.", "structure": {"cell": {"a": 3.235, "c": 5.984}, "sites": [["Mg", "1a", 0, 0, 0], ["O", "2d", "1/3", "2/3", 0.1743], ["H", "2d", "1/3", "2/3", 0.3354]], "relaxed_in": "RPBE", "starting_structure": "a measured one from the Crystallography Open Database"}, "values": {"bulk_modulus_in_GPa": 17, "shear_modulus_in_GPa": 13, "Young's_modulus_in_GPa": 31}, "notes_on_the_results": {"notes": ["Elastic constants in GPa (atoms relaxed under strains of about 1%, x along a and y in the plane of a and b): C₁₁ = 111, C₁₂ = 30.5, C₁₃ = 1.0, C₃₃ = 1.9, C₄₄ = 3.4, C₁₄ = −0.2.", "A polycrystal, by Hill's mean: bulk modulus 17.0 GPa, shear modulus 12.9 GPa, Young's modulus 31.0 GPa, Poisson's ratio 0.20. The crystal is so anisotropic that the mean is only a rough guide, since Reuss's and Voigt's bounds put the bulk modulus between 1.9 and 32.1 GPa and the shear modulus between 3.7 and 22.2 GPa."], "on_the_method": {"caveats": ["Its layers, chains or molecules are all but unbound in this functional, so its volume probably depends on where the relaxation stopped."]}}, "run_times": {"this_calculation": ["Our DFT code, RPBE relaxation in a fixed cell for the elastic constants, 5 runs (5 atoms, 375 k-points): from 1 s (1 step) to 6 s (6 steps) on 4 vCPUs (Intel Xeon), summing to 21 s."]}}